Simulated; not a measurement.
{"formula": "Ag2PdSn", "space_group": "F-43m", "property": "plasma frequency and Fermi velocity", "method": {"name": "r²SCAN", "program": "The DFT code and BoltzTraP2 26.3.1", "known_error": "In our tests on 28 metals, its plasma frequencies missed the measured ones by 13% in the median and were mostly too high, most of all in the magnets Fe and FeSn, at 1.7 and 2.6 times the measured."}, "notes": ["BoltzTraP2 interpolated the bands from 104 irreducible k-points. The sums over the Fermi surface are at 300 K, without spin–orbit coupling. The plasma frequency is Drude's, unscreened. All electrons are taken to have one mean free path λ, which isn't calculated. Correlations that make electrons heavier are left out."], "values": {"plasma_frequency_eV": 7.43, "rms_fermi_velocity_1e5_m_per_s": 10.9, "resistivity_times_mean_free_path_1e-16_ohm_m2": 9.73}, "structure": {"cell": {"a": 6.565}, "sites": [["Ag", "4a", 0, 0, 0], ["Ag", "4c", 0.25, 0.25, 0.25], ["Pd", "4b", 0.5, 0.5, 0.5], ["Sn", "4d", 0.75, 0.75, 0.75]], "relaxed_in": "r²SCAN", "starting_structure": "a calculated one from the Open Quantum Materials Database"}, "ground_state": {"method": "r²SCAN", "program": "dft", "energy_above_hull_meV_per_atom": 99, "magnetic_order": "none"}, "notes_on_the_results": {"notes": ["On their own k-mesh, these sums have 0.32 states per eV and atom at the Fermi level."]}, "run_times": {"this_property": ["r²SCAN single point with band energies, 3 runs (4 atoms, 9×9×9 k-mesh): from 10 s (bands at 45 k-points) to 25 s (bands at 320 k-points) on 4 vCPUs (Intel Xeon), summing to 46 s.", "BoltzTraP2, band interpolation and Boltzmann transport, 2 runs (4 atoms, 3 bands): 7 s (45 irreducible k-points) and 7 s (104 irreducible k-points) on 4 vCPUs (AMD EPYC).", "Together these used 4.0 vCPU-minutes."]}}